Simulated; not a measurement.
{"formula": "PbGd2F8", "space_group": "C2/m", "property": "magnetocrystalline anisotropy and orbital moments", "method": {"name": "r²SCAN with spin–orbit coupling, in the projected form, by second variation, and then self-consistently", "program": "dft", "known_error": "On insulators of Gd and Eu in our tests, the results that passed our checks missed the measured anisotropy by up to 0.4 meV for each such atom. r²SCAN has no unique form for spins that can tilt. On 60 random magnets with small cells, in the DFT code but with older PAW data and coarser k-meshes, the spin–orbit part in its multicollinear form, which we trust less, differed from the projected form's by a median of 21%, and had the other sign for 6."}, "notes": ["These values belong to the calculated collinear order, which may well not be the real one, and another order would have others.", "A half-filled f shell has next to no orbital moment, so its own anisotropy is small. In our tests on gadolinium and on compounds of it and of europium, the results that passed our checks missed the measured anisotropy by up to 0.4 meV for each such atom in insulators, in r²SCAN, and by up to 1.8 in metals, in PBEsol.", "The anisotropy is for 0 K, and includes the dipolar energy. We haven't tested the orbital moments against measurements.", "The remaining notes are on the crystal's structure and ground state.", "Without spin–orbit coupling, the gap in r²SCAN of a halide of Tl or Pb is typically about 10% too narrow.", "With spin–orbit coupling a gap in r²SCAN is usually too narrow, so it needn't be nearer the real one than the gap without.", "r²SCAN can choose the wrong magnetic order, or give one to a crystal that really has none."], "caution": "The crystal's structure or ground state is in some doubt; see the notes after the results.", "values": {"anisotropy_constant_MJ_per_m3": 0.16, "anisotropy_energy_meV_per_magnetic_atom": 0.078, "easy_axis": "[−0.11 0 1]", "hard_axis": "[1 0 0.61]", "direction_is_clear_of_the_known_error": false, "orbital_moments_μB": {"spins along [−0.11 0 1]": {"Gd": 0.014}, "spins along b": {"Gd": 0.014}}}, "structure": {"cell": {"a": 7.014, "b": 10.435, "c": 4.283, "beta": 102.13}, "sites": [["Pb", "2a", 0, 0, 0], ["Gd", "4h", 0, 0.3215, 0.5], ["F", "4g", 0, 0.246, 0], ["F", "4i", 0.3782, 0, 0.2049], ["F", "8j", 0.1893, 0.1357, 0.5733]], "relaxed_in": "r²SCAN", "starting_structure": "a calculated one, made by putting other elements into a structure from the Materials Project or the Crystallography Open Database and relaxing it with the learned potential PET-OMat"}, "ground_state": {"method": "r²SCAN", "program": "dft", "energy_above_hull_meV_per_atom": 27, "magnetic_order": "antiferromagnetic", "kind_of_order_is_decided_in_this_method": false}, "notes_on_the_results": {"notes": ["In the calculated order, spins are opposed in all of the Gd–Gd pairs at 3.72 Å and in all at 3.81 Å. The real crystal's pattern can be another.", "Spin–orbit coupling is added to the collinear state by second variation, and then self-consistently. In r²SCAN the spin moments within atomic spheres are Gd ±6.86 μB. Without spin–orbit coupling, and on a rough k-mesh, the gap is about 6.2 eV. With the coupling, the narrowest in the self-consistent runs is 5.48 eV.", "The easiest direction comes out as [−0.11 0 1]. Spins along b cost 0.078 meV per magnetic atom more, and along [1 0 0.61], the hardest, 0.158. The barrier between the first two is K = 0.162 MJ/m³, to within about 0.001 from the k-points and their smearing. K is less than semilocal functionals can miss by for half-filled f shells, so which direction is easier isn't settled.", "In meV per magnetic atom, the energy along b less that along [−0.11 0 1] is made of −0.041 from spin–orbit coupling in second variation, +0.000 from making it self-consistent and +0.119 from the dipolar fields between the atoms (without a sample's shape). Half the change in each element's spin–orbit energy is Pb −0.005, Gd −0.044, F +0.002. That splits what two elements cause together equally between them, and would add up to the first part if second order were exact.", "Orbital moments are means over a site's atoms, projected on orthogonalised (Löwdin) atomic orbitals, in second variation, and positive where parallel to the atom's spin.", "The dipolar part is summed over the spin density of the run without spin–orbit coupling. It leaves out each atom's field on itself, taking an atom to be all the points that lie nearest to it.", "In its projected form, r²SCAN sees the spin density only along the direction that is being tested, so a tilt of the spins away from that direction has no exchange field.", "The finest k-mesh has 640 points, with a smearing of 0.05 eV. The directions are compared by their free energies at that smearing. The PAW data and the cutoff, of 627 eV, are the defaults of the DFT code.", "The remaining notes are on the crystal's structure and ground state.", "The magnetic order is undecided, since the lowest states are too close to rank with confidence.", "The gap depends on the order: in r²SCAN and on the same k-points, another state, with a net moment of 14.0 μB per formula unit, has a gap that is 0.11 eV narrower."]}, "run_times": {"this_property": ["r²SCAN single point (11 atoms, 80 k-points, spin-polarised): 10 s on 16 vCPUs (Intel Xeon).", "NumPy and SciPy, dipolar sum over the spin density: 3 s on 16 vCPUs (Intel Xeon).", "r²SCAN single point with force-theorem magnetic anisotropy, continued from the converged state (11 atoms, 80 k-points, 640-point k-mesh for the non-self-consistent bands, spin-polarised): 70 s on 16 vCPUs (Intel Xeon).", "r²SCAN+SOC single point, 4 runs (11 atoms, 640 k-points, non-collinear): 2.4 to 2.8 min each on 16 vCPUs (Intel Xeon), summing to 10 min.", "Together these used 3.2 vCPU-hours."]}}